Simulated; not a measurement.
{"formula": "MgMnF4", "space_group": "Cmmm", "property": "refractive index and optical absorption", "method": {"name": "r²SCAN+U by independent particles, moved to HSE06's gap, without excitons, local fields, phonons or spin–orbit coupling", "program": "dft", "known_error": "We have no test on magnets, and in our tests on 54 other crystals with direct gaps over 1.2 eV, it missed the refractive index measured below the gap by 3% on average."}, "notes": ["In a magnet one shift for all transitions is crude, and those within an ion's own shell, which colour many such crystals, are missing.", "The onsets share the error of HSE06's gap. We have no test on such salts of divalent manganese, and in our tests on ten ionic halides without moments, to which it gave 4 to 6 eV, HSE06 was 1.1 to 2.6 eV narrower than the measured band gap.", "The remaining notes are on the crystal's structure and ground state.", "In our tests on five chlorides and bromides, the gap in r²SCAN with a U was up to 1.5 eV too narrow. We have tested no fluoride, whose gap may be several eV too narrow.", "r²SCAN+U can choose the wrong magnetic order, or give one to a crystal that really has none."], "caution": "The crystal's structure or ground state is in some doubt; see the notes after the results.", "values": {"refractive_index_at_long_wavelengths": 1.44, "electronic_permittivity": 2.06, "refractive_index_at_589_nm": 1.44, "refractive_index_at_589_nm_by_polarisation": {"along a": 1.44, "along b": 1.43, "along c": 1.45}, "birefringence_at_long_wavelengths": 0.019, "birefringence_at_589_nm": 0.02, "abbe_number": 93, "onset_of_direct_absorption_at_1_per_μm_eV": 6.53, "onset_above_band_gap_eV": 1.42, "onset_of_direct_absorption_at_10_per_μm_eV": 9.17, "direct_absorption_at_589_nm_per_μm": 0, "efficiency_of_an_ideal_solar_cell_0.5_μm_thick_by_direct_absorption_percent": 0.0}, "measured": ["Measured on MgMnF4 (phase not stated): refractive index 1.452 (at 589 nm, greatest principal value).", "Measured on MgMnF4 (phase not stated): refractive index 1.42 (at 589 nm, middle principal value)."], "structure": {"cell": {"a": 6.771, "b": 6.739, "c": 3.164}, "sites": [["Mg", "2a", 0, 0, 0], ["Mn", "2c", 0.5, 0, 0.5], ["F", "4h", 0.1871, 0, 0.5], ["F", "4i", 0, 0.2924, 0]], "relaxed_in": "r²SCAN+U (U = 1.7 eV on Mn)", "starting_structure": "a calculated one from the Open Quantum Materials Database"}, "ground_state": {"method": "r²SCAN+U", "program": "dft", "energy_above_hull_meV_per_atom": 13, "magnetic_order": "ferromagnetic", "kind_of_order_is_decided_in_this_method": false}, "notes_on_the_results": {"notes": ["Every transition is moved up by 1.22 eV, which makes the least direct gap 5.15 eV, as in HSE06. The band gap in HSE06 is 5.11 eV, and without phonons nothing is absorbed between the two.", "The transition across r²SCAN+U's least direct gap, at Γ, is forbidden or nearly so: its Kane energy 2|p|²/m is under 0.01 eV. No transition at that point up to 3.0 eV higher has a mean Kane energy of 1 eV.", "Direct absorption that is under 1 per μm, but can still matter in a thick piece, begins at the least direct gap of 5.15 eV.", "Some polarisation reaches 1 per μm at 6.36 eV, and at 6.85 eV all of them do, a spread of 0.49 eV. By axis, it is first reached at 6.49 eV along a, 6.85 eV along b and 6.36 eV along c.", "Up to 12 eV, the mean ε₂, smoothed by 0.1 eV, has peaks of 1.4 at 10.4 eV and 1.6 at 11.2 eV.", "The remaining notes are on the crystal's structure and ground state.", "Another structure of this formula, one from Alexandria in space group P2_1/c, lies 7 meV per atom below the crystal.", "The magnetic order is undecided, since the lowest states are too close to rank with confidence.", "The gap depends on the order: in r²SCAN+U and on the same k-points, another state, with opposed spins and no net moment, has a gap that is 0.32 eV wider."]}, "run_times": {"this_property": ["HSE06 single point with band energies (6 atoms, 64 k-points, bands at 2 k-points, spin-polarised): 6 s on 16 vCPUs (AMD EPYC).", "r²SCAN+U single point with independent-particle optics (6 atoms, 512 k-points, 52 bands, k·p interpolation between the k-points, spin-polarised): 58 s on 4 vCPUs (Intel Xeon).", "r²SCAN+U single point with independent-particle optics (6 atoms, 512 k-points, 1 k-point for the optics, 16 empty bands, spin-polarised): 35 s on 4 vCPUs (Intel Xeon).", "Together these used 7.8 vCPU-minutes."]}}